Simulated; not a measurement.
{"formula": "La6PN4", "space_group": "Cmcm", "property": "magnetic moments under pressure", "method": {"name": "r²SCAN, from cells of slightly less and more volume with the shape and atoms relaxed, at 0 K", "program": "dft", "known_error": "In our tests of r²SCAN on three strongly magnetic metals, the net moment's fall with pressure was within 12% of the measured one in two of them, but three times too small in YFe₂, and in 29 crystals whose d ln m/d ln V was 1 or more, another meta-GGA found no magnetic order in half, and typically differed by a factor of two in the rest."}, "caution": "The crystal's structure or ground state is in some doubt; see the notes after the results.", "values": {"log_moment_slope_with_log_volume": 5.82, "hydrostatic_bulk_modulus_GPa": 86.0}, "structure": {"cell": {"a": 3.863, "b": 12.454, "c": 19.385}, "sites": [["La", "4a", 0, 0, 0], ["La", "4c", 0, 0.1538, 0.25], ["La", "8f", 0, 0.2785, 0.5783], ["La", "8f", 0, 0.4539, 0.1519], ["P", "4c", 0, 0.8334, 0.25], ["N", "8f", 0, 0.0829, 0.1252], ["N", "8f", 0, 0.359, 0.0393]], "relaxed_in": "r²SCAN", "starting_structure": "a calculated one from the Alexandria database"}, "ground_state": {"method": "r²SCAN", "program": "dft", "energy_above_hull_meV_per_atom": 13, "magnetic_order": "ferromagnetic", "kind_of_order_is_decided_in_this_method": false}, "notes_on_the_results": {"notes": ["With 2% less and more volume (steps of 0.02 in ln V), and the shape and atoms relaxed, in the same magnetic order, the pressure changes by +1.75 and −1.69 GPa, which is a bulk modulus of 86.0 GPa. Each 1% of volume changes a by 0.30%, b by 0.32% and c by 0.38%.", "The integral of the spin density's size, which is 0.08 μB per atom, changes by −13.87% when squeezed and by +9.40% when stretched, so d ln m/d ln V is 5.82. The net moment changes by −0.119 and +0.088 μB per formula unit.", "The remaining notes are on the crystal's structure and ground state.", "The magnetic order is undecided, since a rougher run with opposed spins, which are slight within the atomic spheres, ended near or below parallel spins and wasn't followed up. DFT often gives a metal weak moments that the real one lacks, so this one's may not be real."]}, "run_times": {"this_property": ["r²SCAN relaxation in a fixed cell, 6 runs (22 atoms, 216 k-points, spin-polarised): from 1.7 min to 2.7 min (both of those: 3 steps) on 16 vCPUs, summing to 13 min."]}}